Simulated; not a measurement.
{"formula": "Ba4SrSn3O12", "space_group": "Im-3m", "property": "electric field gradients and quadrupole couplings", "method": {"name": "r²SCAN", "program": "dft", "known_error": "In our tests on 74 crystals, none a known magnet or with a U, 83 quadrupole couplings lay typically 10% from the measured ones, but small ones can be far off, and in four salts with nearly degenerate d orbitals Fe's Mössbauer splittings were mostly 1.6 to 3 times too large."}, "notes": ["The gradients are for atoms at rest. Vzz is the tensor's principal value of largest size. A coupling is the size of eQVzz/h, for the isotope's tabulated quadrupole moment Q (Stone, IAEA, INDC(NDS)-0833, 2021). A site's number counts its element's sites in the structure's order.", "Spin–orbit coupling is left out, which can move the gradients at and beside Sn. In our tests it moved some heavy elements' by next to nothing, and Bi's in Bi₂Se₃ by over half.", "The gradients are those of the magnetic state, whose order, uneven filling of the orbitals or slight distortion can give a site a gradient or an asymmetry that the structure's symmetry forbids. Where it makes a site's atoms differ, the largest is given. An NQR line leaves out the hyperfine field of that order, which would split it.", "The remaining notes are on the crystal's structure and ground state.", "r²SCAN can give a metal moments that are too large, or that the real one lacks, and can choose the wrong order."], "caution": "Some of these results are doubtful; see the notes after them.", "values": {"sites": {"Ba": {"Vzz_1e21_V_per_m2": 3.22, "asymmetry": 0.0, "isotope": "137Ba", "quadrupole_coupling_size_MHz": 18.4, "highest_NQR_line_MHz": 9.2}, "Sr": {"Vzz_1e21_V_per_m2": 0.0}, "Sn": {"Vzz_1e21_V_per_m2": -23.8, "asymmetry": 0.0}, "O1": {"Vzz_1e21_V_per_m2": 5.24, "asymmetry": 0.0, "Vzz_axis": "along ⟨100⟩ (towards a neighbouring Sn)", "isotope": "17O", "quadrupole_coupling_size_MHz": 3.24, "highest_NQR_line_MHz": 0.973}, "O2": {"Vzz_1e21_V_per_m2": 3.49, "asymmetry": 0.0, "Vzz_axis": "along ⟨100⟩ (towards a neighbouring Sn)", "isotope": "17O", "quadrupole_coupling_size_MHz": 2.16, "highest_NQR_line_MHz": 0.648}}}, "structure": {"cell": {"a": 8.549}, "sites": [["Ba", "8c", 0.25, 0.25, 0.25], ["Sr", "2a", 0, 0, 0], ["Sn", "6b", 0, 0.5, 0.5], ["O", "12d", 0.25, 0, 0.5], ["O", "12e", 0.2718, 0, 0]], "relaxed_in": "r²SCAN", "starting_structure": "a calculated one from the Alexandria database"}, "ground_state": {"method": "r²SCAN", "program": "dft", "energy_above_hull_meV_per_atom": 126, "magnetic_order": "ferromagnetic", "kind_of_order_is_decided_in_this_method": false}, "notes_on_the_results": {"notes": ["By Löwdin's projections, O1's p orbital along the axis of Vzz holds 1.58 electrons, and the two across it 1.71 each on average; O2's p orbital along the axis of Vzz holds 1.58 electrons, and the two across it 1.69 each on average. These counts move charge from anions to cations, so they compare only between sites with like neighbours, and to about 0.03 electron. In our tests an imbalance of under 0.2 electron followed the gradient poorly.", "At Ba and Sn, a coarser mesh of k-points may change the gradient by up to a quarter, or by 0.04 × 10²¹ V/m² where it is small.", "The remaining notes are on the crystal's structure and ground state.", "The magnetic order is undecided, since the lowest states are too close to rank with confidence.", "The ground state's Fermi level lies about 0.3 eV below a gap of about 3.6 eV, with 2 holes between them for every 20 atoms. The crystal's carriers and moments are those of holes in its anions' p bands. A functional without exact exchange spreads such holes too far, and so can a hybrid on the same symmetric structure. A real crystal would probably trap them, on single anions or in bonds between two, and not be a magnetic metal."]}, "run_times": {"this_property": ["r²SCAN single point with electric field gradients, 2 runs (20 atoms, spin-polarised): 13 s (7×7×7 k-mesh) and 27 s (9×9×9 k-mesh) on 16 vCPUs (Intel Xeon).", "r²SCAN single point (20 atoms, 256 k-points, spin-polarised): 31 s on 16 vCPUs (Intel Xeon).", "Together these used 19 vCPU-minutes."]}}